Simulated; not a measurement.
{"formula": "Zr3SnC2", "space_group": "P6_3/mmc", "property": "band gap", "method": {"name": "HSE06, without phonons or spin–orbit coupling", "program": "dft", "known_error": "In our tests HSE06 closed several narrow gaps, of up to 0.3 eV, and an optical one of 0.75 eV. A zero can also be false where the real crystal has a lower symmetry."}, "values": {"band_gap_eV": 0.0, "band_gap_with_spin_orbit_eV": null}, "structure": {"cell": {"a": 3.372, "c": 20.011}, "sites": [["Zr", "2a", 0, 0, 0], ["Zr", "4f", "1/3", "2/3", 0.1284], ["Sn", "2b", 0, 0, 0.25], ["C", "4f", "1/3", "2/3", 0.57]], "relaxed_in": "r²SCAN", "starting_structure": "a calculated one from the Open Quantum Materials Database"}, "ground_state": {"method": "r²SCAN", "program": "dft", "energy_above_hull_meV_per_atom": 0, "band_gap_eV": 0.0, "band_gap_with_spin_orbit_eV": 0.0, "magnetic_order": "none"}, "notes_on_the_results": {"notes": ["HSE06 with spin–orbit coupling wasn't run, since so plain a metal would have no gap with it either."]}, "run_times": {"this_property": ["HSE06 single point with band energies (12 atoms, 128 k-points, bands at 7 k-points): 27 s on 16 vCPUs (AMD EPYC)."]}}